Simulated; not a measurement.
{"formula": "Sc7Ga3N2", "space_group": "Cmmm", "property": "surface energy and work function", "of": {"face": "(1 1 0)", "terminations": ["half a plane of Ga, with Sc at 0.39 Å beneath it as cut", "half a plane of Ga, with Sc at 0.45 Å and ScN at 0.89 Å beneath it as cut"]}, "method": {"name": "r²SCAN on a slab", "program": "dft", "known_error": "In our r²SCAN tests, work functions were 0.2 eV too low on average and up to 0.7 (37 faces of 16 crystals), and five elements' mean surface energies within 21% of measurement; compounds' are untested."}, "notes": ["The surface stress is rough: in our test on one face of a metal, it went from 0.8 to 1.9 N/m with the mesh and the thickness.", "The cut leaves half of one plane on each side, and a face that ends in a whole plane can have very different values.", "The cut breaks 25.0 Sc–Ga (2.92 to 3.16 Å), 18.7 Sc–Sc (3.07 to 3.16 Å), 4.2 Sc–N (2.19 Å) and 2.1 Ga–Ga (3.31 Å) bonds per nm², for the two new faces together.", "The slab's two sides differ, so its energy and stress are their means, and any pair of numbers is in the order of the terminations.", "The slab is bare and stoichiometric. A learned potential (PET-OMat) chose its cut and starting positions, from which r²SCAN relaxed it, with its middle held. A reconstruction may have been missed, and no other thickness was tried."], "structure": {"cell": {"a": 4.383, "b": 21.988, "c": 4.283}, "sites": [["Sc", "2a", 0, 0, 0], ["Sc", "4i", 0, 0.2011, 0], ["Sc", "4i", 0, 0.3966, 0], ["Sc", "4j", 0, 0.0974, 0.5], ["Ga", "2c", 0.5, 0, 0.5], ["Ga", "4j", 0, 0.3065, 0.5], ["N", "4i", 0, 0.0996, 0]], "relaxed_in": "r²SCAN", "starting_structure": "a guess, made by putting other elements into a known structure and scaling its cell", "slab": {"atoms": 72, "thickness_A": 12.9, "surface_cell": {"a": 8.57, "b": 11.21, "gamma": 90.0}}}, "values": {"mean_surface_energy_J_per_m2": 1.5, "work_function_eV": [3.51, 3.35], "mean_tensile_surface_stress_averaged_over_directions_N_per_m": 1.7, "outer_atoms_move_out_from_slab_middle_A": [{"Ga": -0.33}, {"Ga": -0.45}]}, "ground_state": {"method": "r²SCAN", "program": "dft", "energy_above_hull_meV_per_atom": 53, "magnetic_order": "none"}, "notes_on_the_results": {"notes": ["Another cut of this face gives 1.6 J/m², as the mean of its two sides.", "Another cut of this face gives 1.49 J/m²."]}, "run_times": {"this_property": ["The learned potential PET-OMat, first guess at the structure, which DFT may not use (12 atoms): 10 s on 4 vCPUs (Intel Xeon).", "The learned potential PET-OMat, screening and relaxations of candidate slabs, 3 runs (at most 112 atoms): from 25 s (1 face) to 3.0 min (15 faces) on 16 vCPUs (AMD EPYC), summing to 4.4 min.", "r²SCAN relaxation in a fixed cell, 5 runs (cell with vacuum): from 30 s (12 atoms, 81 k-points, 4 steps) to 46 min (72 atoms, 20 k-points, 7 steps) on 16 vCPUs (Intel Xeon), summing to 93 min.", "r²SCAN single point (12 atoms, 169 k-points, cell with vacuum): 51 s on 4 vCPUs (Intel Xeon).", "r²SCAN single point, 8 runs: from 22 s (12 atoms, 1,014 k-points) to 13 min (72 atoms, 35 k-points, cell with vacuum) on 16 vCPUs, summing to 25 min.", "Together these used 33 vCPU-hours.", "These runs were for 5 cuts of its faces together."]}}